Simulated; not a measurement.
{"formula": "AgMnO2", "space_group": "C2/m", "property": "electronic permittivity and Born charges", "method": {"name": "HSE06 perturbation theory, with the ions held, on the structure from r²SCAN+U (U = 1.7 eV on Mn), in its magnetic order and averaged over that order's domains", "program": "dft", "known_error": "In our tests of HSE06 on 15 magnetic insulators, beside four in which it gave no value or didn't finish, the electronic permittivity was typically 6% from the measured one, and no crystal's mean error was much over 10%, except in two compounds of Eu, whose values were 20 and 51% too high."}, "notes": ["The indices and the reflectance, at normal incidence, hold well below the gap and above the vibrations, and the polarisability is by Clausius and Mossotti's relation. A single permittivity is a mean over directions, and the single index and the reflectance follow from the mean electronic permittivity. The principal indices are listed lowest first, and the birefringence is their spread.", "Tensors have x along a and y in the plane of a and b, and a Born tensor is that of the atom at its site's listed position, with a row for each direction of the field.", "The structure's stability wasn't tested in HSE06.", "The remaining notes are on the crystal's structure and ground state.", "In our tests on oxides, the gap in r²SCAN with a U missed measured ones by 0.5 eV on average, and was about as often too wide as too narrow.", "r²SCAN+U can choose the wrong magnetic order, or give one to a crystal that really has none."], "caution": "Some of these results are doubtful; see the notes after them.", "values": {"electronic_permittivity": 5.83, "refractive_index": 2.42, "principal_refractive_indices": [2.247, 2.382, 2.604], "birefringence": 0.357, "reflectance_below_the_gap": 0.172, "electronic_polarisability_Å3_per_formula_unit": 7.43, "electronic_permittivity_tensor": [[5.3, 0, -0.31], [0, 6.78, 0], [-0.31, 0, 5.42]], "born_charges_e": [{"site": "Ag", "mean": 1.1, "tensor": [[0.63, 0, -0.08], [0, 0.69, 0], [0, 0, 1.96]]}, {"site": "Mn", "mean": 3.2, "tensor": [[2.86, 0, 0.02], [0, 4.6, 0], [-0.41, 0, 2.14]]}, {"site": "O", "mean": -2.15, "tensor": [[-1.75, 0, 0.03], [0, -2.65, 0], [0.2, 0, -2.05]]}]}, "structure": {"cell": {"a": 5.595, "b": 2.901, "c": 6.348, "beta": 101.94}, "sites": [["Ag", "2a", 0, 0, 0], ["Mn", "2d", 0, 0.5, 0.5], ["O", "4i", 0.099, 0, 0.3353]], "relaxed_in": "r²SCAN+U (U = 1.7 eV on Mn)", "starting_structure": "a calculated one from the Materials Cloud three-dimensional crystals database, as copied in the data set Massive Atomic Diversity"}, "ground_state": {"method": "r²SCAN+U", "program": "dft", "energy_above_hull_meV_per_atom": 0, "magnetic_order": "antiferromagnetic"}, "notes_on_the_results": {"notes": ["Where the gap without exact exchange is narrow or closed, as it is here, HSE06's electronic permittivity can be far off.", "The remaining notes are on the crystal's structure and ground state.", "In its magnetic order, a distortion strains the crystal by up to 0.3%, which is averaged out in the structure that is given."]}, "run_times": {"this_property": ["HSE06 single point (8 atoms, 84 k-points, spin-polarised): 2.9 min on 16 vCPUs (AMD EPYC).", "HSE06 DFPT permittivity and Born charges with their ground state (8 atoms, 84 k-points, spin-polarised): 10 min on 16 vCPUs (AMD EPYC).", "Together these used 3.5 vCPU-hours."]}}